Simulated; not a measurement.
{"formula": "Mn2As", "space_group": "Pnma", "property": "electric field gradients and quadrupole couplings", "method": {"name": "r²SCAN", "program": "dft", "known_error": "In our tests on 74 crystals, none a known magnet or with a U, 83 quadrupole couplings lay typically 10% from the measured ones, but small ones can be far off, and in four salts with nearly degenerate d orbitals Fe's Mössbauer splittings were mostly 1.6 to 3 times too large."}, "notes": ["The gradients are for atoms at rest. Vzz is the tensor's principal value of largest size. A coupling is the size of eQVzz/h, for the isotope's tabulated quadrupole moment Q (Stone, IAEA, INDC(NDS)-0833, 2021). A site's number counts its element's sites in the structure's order.", "The gradients are those of the magnetic state, whose order, uneven filling of the orbitals or slight distortion can give a site a gradient or an asymmetry that the structure's symmetry forbids. Where it makes a site's atoms differ, the largest is given. An NQR line leaves out the hyperfine field of that order, which would split it.", "The remaining notes are on the crystal's structure and ground state.", "r²SCAN can give a metal moments that are too large, or that the real one lacks, and can choose the wrong order.", "r²SCAN's large moments on Mn made several metals' volumes over 5% too large in our tests."], "caution": "Some of these results are doubtful; see the notes after them.", "values": {"sites": {"Mn1": {"Vzz_1e21_V_per_m2": -2.14, "asymmetry": 0.3, "isotope": "55Mn", "quadrupole_coupling_size_MHz": 17.1, "highest_NQR_line_MHz": 5.04}, "Mn2": {"Vzz_1e21_V_per_m2": 2.4, "asymmetry": 0.07, "isotope": "55Mn", "quadrupole_coupling_size_MHz": 19.2, "highest_NQR_line_MHz": 5.75}, "As": {"Vzz_1e21_V_per_m2": 5.32, "asymmetry": 0.37, "Vzz_axis": "at 89° to its shortest bond (to Mn)", "isotope": "75As", "quadrupole_coupling_size_MHz": 40.0, "highest_NQR_line_MHz": 20.5}}}, "structure": {"cell": {"a": 6.616, "b": 3.802, "c": 7.313}, "sites": [["Mn", "4c", 0.0362, 0.25, 0.1807], ["Mn", "4c", 0.1299, 0.25, 0.5593], ["As", "4c", 0.2409, 0.25, 0.8768]], "relaxed_in": "r²SCAN", "starting_structure": "a calculated one from the Open Quantum Materials Database"}, "ground_state": {"method": "r²SCAN", "program": "dft", "energy_above_hull_meV_per_atom": 30, "magnetic_order": "ferrimagnetic", "kind_of_order_is_decided_in_this_method": false}, "notes_on_the_results": {"notes": ["By Löwdin's projections, As's p orbital along the axis of Vzz holds 1.42 electrons, and the two across it 1.45 each on average. These counts move charge from anions to cations, so they compare only between sites with like neighbours, and to about 0.03 electron. In our tests an imbalance of under 0.2 electron followed the gradient poorly.", "At Mn1 and Mn2, a coarser mesh of k-points may change the gradient by up to a quarter, or by 0.04 × 10²¹ V/m² where it is small.", "The remaining notes are on the crystal's structure and ground state.", "The crystal lies 30 meV per atom above another structure of this formula, a measured one (COD 9008324) in space group P4/nmm.", "The magnetic order is undecided, since the lowest states are too close to rank with confidence."]}, "run_times": {"this_property": ["r²SCAN single point with electric field gradients, 2 runs (12 atoms, spin-polarised): 70 s (500 k-points) and 2.6 min (1,008 k-points) on 16 vCPUs (Intel Xeon).", "r²SCAN single point (12 atoms, 500 k-points, spin-polarised): 65 s on 16 vCPUs (Intel Xeon).", "Together these used 77 vCPU-minutes."]}}